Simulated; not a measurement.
{"formula": "C4H3Cl2NS", "space_group": "P2_1/c", "property": "band gap", "method": {"name": "HSE06, without phonons or spin–orbit coupling, but for the values that name the coupling", "program": "dft", "known_error": "In our tests on crystals of molecules or rare-gas atoms, HSE06's gap was 2 to 4.6 eV narrower than our G₀W₀'s and 3.8 narrower than one measured band gap, though 0.3 above one edge of absorption."}, "notes": ["Coordinates of k are in the reciprocal axes of the conventional cell."], "values": {"band_gap_eV": 4.11, "gap_type": "direct", "valence_top_at": "zone-boundary point k = (0.5, 0, 0)", "conduction_bottom_at": "zone-boundary point k = (0.5, 0, 0)", "least_direct_gap_eV": 4.11, "band_gap_with_spin_orbit_eV": 4.11}, "structure": {"cell": {"a": 4.104, "b": 16.857, "c": 8.937, "beta": 94}, "sites": [["C", "4e", -0.0212, 0.1336, 0.0192], ["C", "4e", 0.1897, 0.1481, 0.1565], ["C", "4e", 0.2965, 0.2194, 0.2143], ["C", "4e", 0.4856, 0.644, 0.1079], ["H", "4e", 0.106, 0.689, 0.5328], ["H", "4e", 0.229, 0.596, 0.4619], ["H", "4e", 0.2416, 0.2239, 0.6621], ["N", "4e", 0.5209, 0.717, 0.1517], ["S", "4e", 0.3276, 0.073, 0.2769], ["Cl", "4e", 0.1906, 0.0797, 0.8769], ["Cl", "4e", 0.2715, 0.6171, 0.9448]], "relaxed_in": "r²SCAN+rVV10", "starting_structure": "a measured one from the Crystallography Open Database"}, "ground_state": {"method": "r²SCAN+rVV10", "program": "dft", "energy_above_hull_meV_per_atom": 292, "band_gap_eV": 3.31, "magnetic_order": "none"}, "notes_on_the_results": {"notes": ["Spin–orbit coupling doesn't change the gap in r²SCAN on this structure, and so is taken not to change HSE06's.", "The remaining notes are on the crystal's structure and ground state.", "Its volume ends 7% smaller than in the measured structure from which it began. The calculation leaves out thermal and zero-point expansion."]}, "run_times": {"this_property": ["HSE06 single point with band energies (44 atoms, 10 k-points, bands at 6 k-points): 23 s on 16 vCPUs (AMD EPYC).", "r²SCAN single point (44 atoms, 16 k-points): 23 s on 4 vCPUs (Intel Xeon).", "r²SCAN single point (44 atoms, 72 k-points): 20 s on 16 vCPUs (Intel Xeon).", "r²SCAN single point with band energies, 2 runs (44 atoms, 16 k-points): 8 s (bands at 5 k-points) and 23 s (bands at 55 k-points) on 16 vCPUs (Intel Xeon).", "r²SCAN+SOC single point with band energies (44 atoms, 16 k-points, with a search for the band edges over many further k-points): 27 s on 16 vCPUs (AMD EPYC).", "Together these used 28 vCPU-minutes.", "Of these, the runs added for a study of the band edges with spin–orbit coupling (methods run: r²SCAN, r²SCAN+SOC) used 22 vCPU-minutes.", "A calculation may also rest on runs that weren't added for it."]}}